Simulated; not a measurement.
{"formula": "CaLaCrTaO6", "space_group": "Pc", "property": "effective masses", "method": {"name": "r²SCAN+U without spin–orbit coupling or phonons, as the bare bands' conductivity masses, averaged over each edge's carriers at 300 K", "program": "The DFT code and BoltzTraP2 26.3.1"}, "notes": ["A carrier's mass is the harmonic mean over directions.", "The distance to the next band is the least at one k-point, among the states within 0.1 eV of the edge.", "Spin–orbit coupling on its heavy atoms can change the masses markedly.", "The moments are held in their order, which a real crystal may have lost at 300 K. Another order, even of nearly the same energy, can halve or double a heavy mass.", "Values are capped at 50 mₑ. A heavier mass is only rough, and the interpolation's noise can make it far too light.", "These masses can depend strongly on the U, and with the same U two codes differed by a quarter in one of our tests. Real carriers in such a crystal may hop as small polarons, which are left out.", "The remaining notes are on the crystal's structure and ground state.", "In our tests on oxides, the gap in r²SCAN with a U missed measured ones by 0.5 eV on average, and was about as often too wide as too narrow.", "r²SCAN+U can choose the wrong magnetic order, or give one to a crystal that really has none."], "caution": "Some of these results are doubtful; see the notes after them.", "structure": {"cell": {"a": 5.443, "b": 5.569, "c": 10.038, "beta": 122.27}, "sites": [["Ca", "2a", 0, 0.2034, 0], ["La", "2a", 0.4506, 0.2894, 0.4918], ["Cr", "2a", 0.2186, 0.2522, 0.7452], ["Ta", "2a", 0.7205, 0.2472, 0.2443], ["O", "2a", 0.0519, 0.0328, 0.2951], ["O", "2a", 0.3879, 0.458, 0.1977], ["O", "2a", 0.4461, 0.0306, 0.683], ["O", "2a", 0.6153, 0.2868, 0.026], ["O", "2a", 0.8431, 0.2063, 0.468], ["O", "2a", 0.9922, 0.4697, 0.8105]], "relaxed_in": "r²SCAN+U (U = 1 eV on Cr)", "starting_structure": "a calculated one from the Materials Project"}, "values": {"electron_mass_mₑ": 1.5, "electron_masses_by_direction_mₑ": {"along b": 0.93, "along a": 1.1, "normal to the ab plane": "over 50"}, "electron_density_of_states_mass_mₑ": 3.4, "effective_density_of_conduction_states_at_300_K_per_cm3": 1.6e+20, "distance_to_the_next_conduction_band_of_its_spin_eV": 0.0, "hole_mass_mₑ": 15, "hole_masses_by_direction_mₑ": {"at 25° from the normal to the bc plane": 6.3, "along b": 41, "at 5° from [10−1]": 46}, "hole_density_of_states_mass_mₑ": 15, "effective_density_of_valence_states_at_300_K_per_cm3": 1.4e+21, "distance_to_the_next_valence_band_of_its_spin_eV": 0.0}, "ground_state": {"method": "r²SCAN+U", "program": "dft", "energy_above_hull_meV_per_atom": 70, "magnetic_order": "antiferromagnetic"}, "notes_on_the_results": {"notes": ["Electrons: 0.93 mₑ along b, 1.12 along a and 61 normal to the ab plane, with a harmonic mean of 1.51. Their density-of-states mass, with all bands and valleys, is 3.37 mₑ. At the edge's own wavevector, the next band of its spin lies 0.04 eV higher. Among the states within 0.1 eV of the edge, that vertical distance falls to zero.", "The gap of these bands, 1.56 eV, is well under HSE06's, 2.92, but HSE06 can overstate the gaps of such compounds, so either may be the nearer.", "The magnetic cell is twice as large as the crystal's primitive cell. That folds the bands, so the next band can be the same one, brought from another wavevector.", "The remaining notes are on the crystal's structure and ground state.", "The lowest calculated mixture of competing phases rests on the fitted energy of Cr, with which that metal's compounds are usually off by 0.1 eV for each of its atoms, and seldom by over 0.3. Alloys and other metal-rich compounds of Cr are left out in r²SCAN+U, and one of them might lower the mixture."], "on_the_method": {"known_error": "We have no test on magnets or on bands as narrow as its holes', whose masses depend strongly on the functional and the U, and whose real carriers often hop as small polarons."}}, "run_times": {"this_property": ["r²SCAN+U single point with band energies, 6 runs (40 atoms, 80 k-points, spin-polarised): from 75 s (bands at 2 k-points) to 9.7 min (bands at 320 k-points) on 16 vCPUs (AMD EPYC), summing to 32 min.", "BoltzTraP2, band interpolation and Boltzmann transport (40 atoms, 16 bands, 380 irreducible k-points): 10 s on 4 vCPUs (AMD EPYC).", "Together these used 8.7 vCPU-hours."]}}